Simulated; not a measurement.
{"formula": "LaPd6As4", "space_group": "P-6m2", "property": "electric field gradients and quadrupole couplings", "method": {"name": "r²SCAN", "program": "dft", "known_error": "In our tests on 74 crystals, 83 quadrupole couplings of various elements lay typically 10% from the measured ones, and within 25% four times in five, though small ones can be far off."}, "notes": ["The gradients are for atoms at rest. Vzz is the tensor's principal value of largest size. A coupling is the size of eQVzz/h, for the isotope's tabulated quadrupole moment Q (Stone, IAEA, INDC(NDS)-0833, 2021). A site's number counts its element's sites in the structure's order."], "caution": "Some of these results are doubtful; see the notes after them.", "values": {"sites": {"La": {"Vzz_1e21_V_per_m2": -6.38, "asymmetry": 0.0, "isotope": "139La", "quadrupole_coupling_size_MHz": 31.8, "highest_NQR_line_MHz": 6.81}, "Pd1": {"Vzz_1e21_V_per_m2": null}, "Pd2": {"Vzz_1e21_V_per_m2": null}, "As1": {"Vzz_1e21_V_per_m2": -1.28, "asymmetry": 0.0, "Vzz_axis": "along c", "isotope": "75As", "quadrupole_coupling_size_MHz": 9.63, "highest_NQR_line_MHz": 4.82}, "As2": {"Vzz_1e21_V_per_m2": 1.45, "asymmetry": 0.13, "Vzz_axis": "at right angles to c", "isotope": "75As", "quadrupole_coupling_size_MHz": 10.9, "highest_NQR_line_MHz": 5.45}}}, "structure": {"cell": {"a": 7.333, "c": 4.095}, "sites": [["La", "1a", 0, 0, 0], ["Pd", "3j", 0.5367, 0.4633, 0], ["Pd", "3k", 0.1998, 0.8002, 0.5], ["As", "1c", "1/3", "2/3", 0], ["As", "3k", 0.8103, 0.1897, 0.5]], "relaxed_in": "r²SCAN", "starting_structure": "a calculated one from the Alexandria database"}, "ground_state": {"method": "r²SCAN", "program": "dft", "energy_above_hull_meV_per_atom": 58, "magnetic_order": "none"}, "notes_on_the_results": {"notes": ["In 10²¹ V/m², Vzz comes out as +3.67 (asymmetry 0.65) at Pd1 and +1.85 (asymmetry 0.03) at Pd2. That isn't given as a value, since it's what is left of large parts that cancel, on which our codes have disagreed.", "At As2, a coarser mesh of k-points changes the gradient by 7%.", "By Löwdin's projections, As1's p orbital along the axis of Vzz holds 1.25 electrons, and the two across it 1.21 each on average; As2's p orbital along the axis of Vzz holds 1.17 electrons, and the two across it 1.19 each on average. These counts move charge from anions to cations, so they compare only between sites with like neighbours, and to about 0.03 electron. In our tests an imbalance of under 0.2 electron followed the gradient poorly.", "At La, a coarser mesh of k-points may change the gradient by up to a quarter, or by 0.04 × 10²¹ V/m² where it is small."]}, "run_times": {"this_property": ["r²SCAN single point with electric field gradients (11 atoms, 1,296 k-points): 21 s on 16 vCPUs (AMD EPYC).", "r²SCAN single point with electric field gradients (11 atoms, 588 k-points): 37 s on 4 vCPUs (AMD EPYC).", "r²SCAN single point (11 atoms, 588 k-points): 46 s on 4 vCPUs (AMD EPYC).", "Together these used 11 vCPU-minutes."]}}